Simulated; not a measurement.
{"formula": "Cs4H2IBr", "space_group": "P2/m", "property": "electric field gradients and quadrupole couplings", "method": {"name": "r²SCAN+rVV10", "program": "dft", "known_error": "In our tests on 74 crystals, 83 quadrupole couplings of various elements lay typically 10% from the measured ones, and within 25% four times in five, though small ones can be far off."}, "notes": ["The gradients are for atoms at rest. Vzz is the tensor's principal value of largest size. A coupling is the size of eQVzz/h, for the isotope's tabulated quadrupole moment Q (Stone, IAEA, INDC(NDS)-0833, 2021). A site's number counts its element's sites in the structure's order.", "Spin–orbit coupling is left out, which can move the gradients at and beside I. In our tests it moved some heavy elements' by next to nothing, and Bi's in Bi₂Se₃ by over half.", "Our tests had no ²H.", "The remaining notes are on the crystal's structure and ground state.", "The gap in r²SCAN+rVV10 is typically 20 to 30% too narrow, by our tests."], "values": {"sites": {"Cs1": {"Vzz_1e21_V_per_m2": -1.66, "asymmetry": 0.68, "isotope": "133Cs", "quadrupole_coupling_size_MHz": 0.138, "highest_NQR_line_MHz": 0.028}, "Cs2": {"Vzz_1e21_V_per_m2": -1.2, "asymmetry": 0.23, "isotope": "133Cs", "quadrupole_coupling_size_MHz": 0.1, "highest_NQR_line_MHz": 0.021}, "H1": {"Vzz_1e21_V_per_m2": -0.023, "asymmetry": 0.33, "isotope": "2H", "quadrupole_coupling_size_MHz": 0.0016, "highest_NQR_line_MHz": 0.0013}, "H2": {"Vzz_1e21_V_per_m2": -0.024, "asymmetry": 0.35, "isotope": "2H", "quadrupole_coupling_size_MHz": 0.0017, "highest_NQR_line_MHz": 0.0014}, "I": {"Vzz_1e21_V_per_m2": 3.74, "asymmetry": 0.3, "isotope": "127I", "quadrupole_coupling_size_MHz": 62.2, "highest_NQR_line_MHz": 18.3}, "Br": {"Vzz_1e21_V_per_m2": 2.59, "asymmetry": 0.24, "Vzz_axis": "at 52° to its shortest bond (to Cs)", "isotope": "79Br", "quadrupole_coupling_size_MHz": 19.3, "highest_NQR_line_MHz": 9.76}}}, "structure": {"cell": {"a": 8.401, "b": 4.847, "c": 8.527, "beta": 109.17}, "sites": [["Cs", "2m", 0.2761, 0, 0.7978], ["Cs", "2n", 0.2469, 0.5, 0.2102], ["H", "1a", 0, 0, 0], ["H", "1e", 0.5, 0.5, 0], ["I", "1f", 0, 0.5, 0.5], ["Br", "1g", 0.5, 0, 0.5]], "relaxed_in": "r²SCAN+rVV10", "starting_structure": "a calculated one from the Alexandria database"}, "ground_state": {"method": "r²SCAN+rVV10", "program": "dft", "energy_above_hull_meV_per_atom": 53, "magnetic_order": "none"}, "notes_on_the_results": {"notes": ["By Löwdin's projections, Br's p orbital along the axis of Vzz holds 1.79 electrons, and the two across it 1.82 each on average. These counts move charge from anions to cations, so they compare only between sites with like neighbours, and to about 0.03 electron. In our tests an imbalance of under 0.2 electron followed the gradient poorly."]}, "run_times": {"this_property": ["r²SCAN+rVV10 single point with electric field gradients (8 atoms, 120 k-points): 33 s on 4 vCPUs (Intel Xeon).", "r²SCAN+rVV10 single point (8 atoms, 120 k-points): 42 s on 4 vCPUs (Intel Xeon).", "Together these used 5.0 vCPU-minutes."]}}